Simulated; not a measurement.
{"formula": "TeSe", "space_group": "I4/m", "property": "band gap", "method": {"name": "HSE06, without phonons or spin–orbit coupling, but for the values that name the coupling", "program": "dft", "known_error": "In our tests HSE06 closed several narrow gaps, of up to 0.3 eV, and an optical one of 0.75 eV. A zero can also be false where the real crystal has a lower symmetry."}, "notes": ["The calculation keeps the crystal's symmetry, so it could miss a gap that needs orbitals or charges to order, or atoms to pair."], "caution": "The crystal's structure or ground state is in some doubt; see the notes after the results.", "values": {"band_gap_eV": 0.0, "band_gap_with_spin_orbit_eV": 0.0}, "measured": ["Measured on Se0.5Te0.5 (alloy, P3121): optical gap 0.75 eV (approximate, nominal composition, optical absorption)."], "structure": {"cell": {"a": 8.998, "c": 5.848}, "sites": [["Te", "8h", 0.097, 0.2618, 0], ["Se", "8h", 0.2134, 0.6106, 0]], "relaxed_in": "r²SCAN+rVV10", "starting_structure": "a calculated one from the Alexandria database"}, "ground_state": {"method": "r²SCAN+rVV10", "program": "dft", "energy_above_hull_meV_per_atom": 134, "band_gap_eV": 0.0, "band_gap_with_spin_orbit_eV": 0.0, "magnetic_order": "none"}, "notes_on_the_results": {"notes": ["When HSE06 is made self-consistent with spin–orbit coupling, there is still no gap.", "The remaining notes are on the crystal's structure and ground state.", "The crystal's relaxation moved far from the starting structure.", "Another structure of this formula, one from the Materials Project in space group P1, whose strongest bonds, judged by their lengths, form chains, lies 133 meV per atom below the crystal."]}, "run_times": {"this_property": ["HSE06 single point with band energies (8 atoms, 81 k-points, bands at 10 k-points): 37 s on 16 vCPUs (AMD EPYC).", "r²SCAN+SOC single point with band energies (8 atoms, 108 k-points, with a search for the band edges over many further k-points): 20 s on 16 vCPUs (AMD EPYC).", "HSE06+SOC single point with band energies (8 atoms, 81 k-points, bands at 4 k-points): 3.9 min on 32 vCPUs (AMD EPYC).", "r²SCAN single point, 2 runs (8 atoms): 5 s (45 k-points) and 18 s (360 k-points) on 4 vCPUs (AMD EPYC).", "r²SCAN single point with band energies (8 atoms, 180 k-points, bands at 125 k-points): 12 s on 16 vCPUs (AMD EPYC).", "Together these used 2.4 vCPU-hours."]}}